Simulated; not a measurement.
{"formula": "CaMnTe2", "space_group": "P-3m1", "property": "electric field gradients and quadrupole couplings", "method": {"name": "r²SCAN+rVV10", "program": "dft", "known_error": "In our tests on 74 crystals, none a known magnet or with a U, 83 quadrupole couplings lay typically 10% from the measured ones, but small ones can be far off, and in four salts with nearly degenerate d orbitals Fe's Mössbauer splittings were mostly 1.6 to 3 times too large."}, "notes": ["The gradients are for atoms at rest. Vzz is the tensor's principal value of largest size. A coupling is the size of eQVzz/h, for the isotope's tabulated quadrupole moment Q (Stone, IAEA, INDC(NDS)-0833, 2021).", "Spin–orbit coupling is left out, which can move the gradients at and beside Te. In our tests it moved some heavy elements' by next to nothing, and Bi's in Bi₂Se₃ by over half.", "The gradients are those of the magnetic state, whose order, uneven filling of the orbitals or slight distortion can give a site a gradient or an asymmetry that the structure's symmetry forbids. Where it makes a site's atoms differ, the largest is given. An NQR line leaves out the hyperfine field of that order, which would split it.", "The remaining notes are on the crystal's structure and ground state.", "Without a U, the gap in r²SCAN+rVV10 of a compound with moments on an open d shell can be several times too narrow.", "r²SCAN+rVV10 can choose the wrong magnetic order, or give one to a crystal that really has none."], "caution": "Some of these results are doubtful; see the notes after them.", "structure": {"cell": {"a": 4.265, "c": 7.151}, "sites": [["Ca", "1a", 0, 0, 0], ["Mn", "1b", 0, 0, 0.5], ["Te", "2d", "1/3", "2/3", 0.2749]], "relaxed_in": "r²SCAN+rVV10", "starting_structure": "a calculated one from the Alexandria database"}, "values": {"sites": {"Ca": {"Vzz_1e21_V_per_m2": -0.76, "asymmetry": 0.01, "isotope": "43Ca", "quadrupole_coupling_size_MHz": 0.753, "highest_NQR_line_MHz": 0.161}, "Mn": {"Vzz_1e21_V_per_m2": -0.31, "asymmetry": 0.09, "Vzz_axis": "along c", "isotope": "55Mn", "quadrupole_coupling_size_MHz": 2.47, "highest_NQR_line_MHz": 0.739}, "Te": {"Vzz_1e21_V_per_m2": -0.49, "asymmetry": 0.92}}}, "ground_state": {"method": "r²SCAN+rVV10", "program": "dft", "energy_above_hull_meV_per_atom": 60, "magnetic_order": "antiferromagnetic"}, "notes_on_the_results": {"notes": ["By Löwdin's projections, Mn's d orbitals hold 5.36 electrons, and dxy + dx²−y² − (dxz + dyz)/2 − dz² is 0.00, with z along the axis of Vzz. These counts move charge from anions to cations, so they compare only between sites with like neighbours, and to about 0.03 electron. A positive imbalance makes Vzz more positive, but uneven p orbitals, which aren't counted, often outweigh it.", "Where the asymmetry is near 1, Vzz's sign and axis say little."]}, "run_times": {"this_property": ["r²SCAN+rVV10 single point with electric field gradients (16 atoms, 144 k-points, spin-polarised): 33 s on 16 vCPUs (AMD EPYC).", "r²SCAN+rVV10 single point (16 atoms, 144 k-points, spin-polarised): 54 s on 16 vCPUs (AMD EPYC).", "Together these used 23 vCPU-minutes."]}}